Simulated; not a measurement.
{"formula": "NaAlTe2", "space_group": "I-42d", "property": "refractive index and optical absorption", "method": {"name": "r²SCAN+rVV10 by independent particles, moved to HSE06's gap, without excitons, local fields, phonons or spin–orbit coupling", "program": "dft", "known_error": "In our tests on 54 crystals with direct gaps over 1.2 eV, it missed the refractive index measured below the gap by 3% on average, while Abbe numbers were about a quarter too high, and absorption near the edge was often only half the measured."}, "notes": ["If p, d or f levels of Te form a band edge, spin–orbit coupling mixes them, which can shrink the spread between polarisations.", "The onsets share the error of HSE06's gap. In our tests on 150 semiconductors to which it gave 1 to 4 eV, HSE06 missed the measured gap by 0.3 eV on average, and was up to about 1 eV too narrow in ionic ones.", "The remaining notes are on the crystal's structure and ground state.", "The gap in r²SCAN+rVV10 is typically 20 to 30% too narrow, by our tests.", "With spin–orbit coupling a gap in r²SCAN+rVV10 is usually too narrow, so it needn't be nearer the real one than the gap without."], "caution": "Some of these results are doubtful; see the notes after them.", "structure": {"cell": {"a": 7.171, "c": 10.252}, "sites": [["Na", "4a", 0, 0, 0], ["Al", "4b", 0, 0, 0.5], ["Te", "8d", 0.3041, 0.25, 0.125]], "relaxed_in": "r²SCAN+rVV10", "starting_structure": "a calculated one from the Alexandria database"}, "values": {"refractive_index_at_long_wavelengths": 2.37, "electronic_permittivity": 5.61, "refractive_index_at_589_nm": 2.55, "refractive_index_at_589_nm_by_polarisation": {"across c": 2.57, "along c": 2.49}, "birefringence_at_long_wavelengths": 0.08, "birefringence_at_589_nm": 0.078, "abbe_number": 10, "onset_of_direct_absorption_at_1_per_μm_eV": 3.31, "onset_above_band_gap_eV": 0.22, "onset_of_direct_absorption_at_10_per_μm_eV": 3.77, "direct_absorption_at_589_nm_per_μm": 0, "efficiency_of_an_ideal_solar_cell_0.5_μm_thick_by_direct_absorption_percent": 2.4}, "ground_state": {"method": "r²SCAN+rVV10", "program": "dft", "energy_above_hull_meV_per_atom": 8, "magnetic_order": "none"}, "notes_on_the_results": {"notes": ["Every transition is moved up by 0.26 eV, which makes the least direct gap 3.09 eV, as in HSE06. That is also its band gap.", "The transition across r²SCAN+rVV10's least direct gap, at Γ, is allowed: its Kane energy 2|p|²/m is 3.48 eV, as a mean over polarisations (0.00 across c and 10 along c).", "Some polarisation reaches 1 per μm at 3.12 eV, and at 3.60 eV all of them do, a spread of 0.48 eV. By axis, it is first reached at 3.60 eV across c and 3.12 eV along c.", "Up to 10 eV, the mean ε₂, smoothed by 0.1 eV, has a peak of 12 at 4.9 eV.", "Sunlight (AM1.5G) offers 1.4 mA/cm² above the band gap of 3.09 eV, of which a film 500 nm thick on a mirror, with no reflection at its front, absorbs 0.9. With only the radiative loss of a perfect absorber with that gap, a film's efficiency would be 2.4%.", "Spin–orbit coupling, which is left out, narrows the least direct gap by 0.18 eV, and may move the onsets by as much.", "The remaining notes are on the crystal's structure and ground state.", "The crystal lies 8 meV per atom above another structure of this formula, one from the Materials Project in space group I4/mcm."]}, "run_times": {"this_property": ["HSE06 single point with band energies (8 atoms, 75 k-points, bands at 6 k-points): 43 s on 16 vCPUs (Intel Xeon).", "r²SCAN+rVV10 single point with independent-particle optics (8 atoms, 75 k-points, 90 bands, k·p interpolation between the k-points): 84 s on 4 vCPUs (Intel Xeon).", "r²SCAN+rVV10 single point with independent-particle optics (8 atoms, 75 k-points, 1 k-point for the optics, 20 empty bands): 41 s on 4 vCPUs (Intel Xeon).", "Together these used 20 vCPU-minutes."]}}